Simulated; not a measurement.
{"formula": "ZnNiSnO(PO4)2", "space_group": "Pnma", "property": "relaxed structure and formation energy", "method": {"name": "r²SCAN+U (U = 2.4 eV on Ni)", "program": "dft", "known_error": "On oxides and halides with a U in our tests, it missed measured formation enthalpies by 0.03 eV per atom and volumes by 1% on average. Its competing phases and elements may have used any of our builds. Put on one zero, their energies agreed within 0.13 meV per atom in nine of ten, but about one magnetic run in fifty ended in another state."}, "notes": ["A learned potential took the relaxation's first steps, and DFT finished it. No distortion of lower symmetry was looked for, except any that an order of spins or orbitals brings, so the crystal may be unstable against one.", "The values with spin–orbit coupling rest on a further run, with no atom moved and the spins started along c. All the others leave it out.", "The hull is built from a list of measured and predicted phases of these elements, in the same method. Most of those were relaxed by a learned potential and then loosely by DFT, which in a few left the potential's cell as it was.", "The energies of the metals with a U, and of O₂, F₂ and Cl₂, each have a shift that is fitted to measured formation enthalpies.", "A label such as P1 counts that element's sites, in the structure's order.", "In our tests on oxides of divalent Mn or Ni, the gap in r²SCAN with a U was mostly too narrow, by up to 1.8 eV.", "r²SCAN+U can choose the wrong magnetic order, or give one to a crystal that really has none."], "caution": "Some of these results are doubtful; see the notes after them.", "structure": {"cell": {"a": 14.498, "b": 6.316, "c": 7.518}, "sites": [["Zn", "4c", 0.1787, 0.25, 0.0331], ["Ni", "4a", 0, 0, 0], ["Sn", "4c", 0.1184, 0.25, 0.6376], ["P", "4c", 0.3083, 0.25, 0.6263], ["P", "4c", 0.4295, 0.25, 0.1457], ["O", "4c", 0.0006, 0.25, 0.5034], ["O", "4c", 0.0632, 0.25, 0.8789], ["O", "4c", 0.2342, 0.25, 0.4767], ["O", "4c", 0.2482, 0.25, 0.7987], ["O", "4c", 0.4766, 0.25, 0.3272], ["O", "8d", 0.1335, 0.5452, 0.1151], ["O", "8d", 0.1363, 0.5628, 0.6244]], "relaxed_in": "r²SCAN+U (U = 2.4 eV on Ni)", "before_relaxation": {"source": "a calculated one from the Materials Project", "space_group": "Pnma", "cell": {"a": 14.64, "b": 6.377, "c": 7.692}, "sites": [["Zn", "4c", 0.1803, 0.25, 0.0284], ["Ni", "4a", 0, 0, 0], ["Sn", "4c", 0.117, 0.25, 0.6392], ["P", "4c", 0.3074, 0.25, 0.6228], ["P", "4c", 0.4301, 0.25, 0.1469], ["O", "4c", 0.0001, 0.25, 0.5023], ["O", "4c", 0.0628, 0.25, 0.8797], ["O", "4c", 0.2322, 0.25, 0.4773], ["O", "4c", 0.2486, 0.25, 0.7944], ["O", "4c", 0.4766, 0.25, 0.3258], ["O", "8d", 0.1342, 0.5461, 0.1103], ["O", "8d", 0.1362, 0.5637, 0.625]]}}, "values": {"formation_energy_eV_per_atom": -2.077, "energy_above_hull_meV_per_atom": 68, "band_gap_eV": 3.17, "gap_is_direct": true, "least_direct_gap_eV": 3.17, "density_g_per_cm3": 4.33, "volume_Å3_per_atom": 12.29, "magnetic_order": "ferromagnetic", "kind_of_order_is_decided_in_this_method": false, "net_moment_μB_per_formula_unit": 2.0, "formation_energy_with_spin_orbit_eV_per_atom": -2.075, "band_gap_with_spin_orbit_eV": 3.17, "dimensions_of_bonding": 3, "is_polar": false, "nearest_neighbours_Å": {"P–O": 1.52, "Sn–O": 1.98, "Zn–O": 2.03, "Ni–O": 2.04}, "neighbours": {"Zn": "4 O (1 at 2.03, 1 at 2.04 and 2 at 2.07 Å) [ZnO₄, all to one side, with angles of 85, 115 and 129°]", "Ni": "6 O (2 at 2.04, 2 at 2.07 and 2 at 2.14 Å) [NiO₆ octahedron, angles 76 to 104°]", "Sn": "6 O at 1.98 to 2.24 Å [SnO₆ octahedron, uneven bonds, angles 69 to 114°]", "P1": "4 O (2 at 1.55 and 2 at 1.56 Å)", "P2": "4 O (1 at 1.52 and 3 at 1.53 Å)", "O1, O3 and O7": "1 P at 1.52 to 1.56 Å and 1 Sn at 1.98 to 2.07 Å (P–O–Sn 98 to 163°)", "O2": "1 Sn at 1.98 Å, 1 Zn at 2.04 Å and 2 Ni at 2.04 Å", "O4": "1 P at 1.56 Å, 1 Zn at 2.03 Å and 1 Sn at 2.24 Å", "O5": "1 P at 1.53 Å and 2 Ni at 2.07 Å", "O6": "1 P at 1.55 Å, 1 Zn at 2.07 Å and 1 Ni at 2.14 Å"}, "shortest_distances_of_other_pairs_Å": {"Zn–Ni": 3.04, "Zn–Sn": 3.1, "Ni–Ni": 3.16, "Ni–Sn": 3.59}, "lowest_mixture_of_other_formulas": [{"formula": "ZnNiP2O7", "space_group": "P2_1/c", "share_of_atoms": 0.786, "formation_energy_eV_per_atom": -2.194, "structure_is_from": "the Materials Project"}, {"formula": "SnO2", "space_group": "P4_2/mnm", "share_of_atoms": 0.214, "formation_energy_eV_per_atom": -1.968, "structure_is_from": "the Materials Project"}], "energy_above_that_mixture_meV_per_atom": 68}, "notes_on_the_results": {"notes": ["The lowest orders that were compared lie within 1 meV per magnetic atom of each other, so in this method the crystal would order only below about 10 K, if at all, unless other pairs of spins couple more strongly.", "Through its 4 O, Zn shares edges with 2 Ni and 1 Sn, and corners with 3 P. Through its 6 O, Ni shares edges with 2 Zn and 2 Ni, and corners with 2 Sn and 4 P. Through its 6 O, Sn shares edges with 1 Zn and 1 P, and corners with 2 Ni and 3 P. Through its 4 O, P1 shares an edge with 1 Sn, and corners with 3 Zn and 2 Ni. Through its 4 O, P2 shares corners with 2 Ni and 3 Sn.", "The formation energy is relative to hcp Zn, Ni's fitted energy, grey Sn, black P (measured enthalpies usually start from red P or else from white P, which lies higher) and O₂'s fitted energy.", "No other structure of this formula was found to lie lower.", "The magnetic order is undecided, since the lowest states are too close to rank with confidence.", "Occupations of the d shells' natural orbitals, out of 1 for each spin, with U = 2.4 eV on Ni: Ni, majority 1.00 × 4, 0.99 and minority 1.00 × 2, 0.99, 0.14, 0.10.", "The band gap is direct, at Γ. Both edges of the gap belong to the majority spin."]}, "run_times": {"relaxation_and_ground_state": ["The learned potential PET-OMat, first guess at the structure, which DFT may not use (56 atoms): 19 s on 4 vCPUs (AMD EPYC).", "r²SCAN+U single point, 18 runs (spin-polarised): from 12 s (56 atoms, 8 k-points, light settings) to 1.8 min (56 atoms, 60 k-points) on 16 vCPUs, summing to 9.1 min.", "r²SCAN+U single point, 2 runs (56 atoms, 8 k-points, light settings): 16 s and 32 s (spin-polarised) on 4 vCPUs.", "r²SCAN+U relaxation (56 atoms, 18 k-points, spin-polarised, 7 steps): 36 s on 16 vCPUs (Intel Xeon).", "r²SCAN+U single point with band energies, 3 runs (56 atoms, spin-polarised): from 29 s (8 k-points, bands at 10 k-points) to 2.5 min (60 k-points, bands at 36 k-points) on 16 vCPUs (Intel Xeon), summing to 4.1 min.", "r²SCAN+U+SOC single point with band energies (56 atoms, 8 k-points, bands at 10 k-points): 2.3 min on 16 vCPUs (Intel Xeon).", "Together these used 4.4 vCPU-hours."]}}